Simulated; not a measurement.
{"material": "amorphous Si₈₅Al₉Sr₆ oxide", "nominal_atomic_percent": {"Al": 3.11, "O": 65.46, "Si": 29.36, "Sr": 2.07}, "how_its_cells_were_made": "The learned potential PET-MAD-S 1.6 cooled 6 melts of about 100 atoms (starting temperature 4400 to 4500 K) at 96 to 99 K/ps, with its pressure corrected to DFT's, to 45% of their starting temperature, and then to 300 K in a few ps. VASP, in r²SCAN+rVV10 without spin, then relaxed each glass's atoms and volume at 0 K. Springs kept the hot anions from pairing. So fast a quench leaves more disorder than a real glass has, and the composition may really crystallise or unmix.", "cell": "Number 3 of 6. One cell's values scatter about the glass's.", "atoms_in_the_cell": {"Al": 4, "O": 66, "Si": 29, "Sr": 2}, "structure": {"method": "A learned potential's quench, last relaxed in r²SCAN+rVV10 by our DFT code.", "cubic_cell_side_angstrom": 11.212, "positions_angstrom": {"Al": [[9.86, 3.82, 1.3], [1.66, 4.81, 6.63], [8.59, 4.46, 3.79], [7.4, 7.75, 3.58]], "O": [[4.67, 6.46, 3.22], [10.6, 8.87, 2.66], [0.93, 6.28, 6.95], [2.3, 10.62, 0.94], [3.73, 3.49, 9.72], [10.23, 9.29, 9.06], [0.4, 4.13, 0.79], [6.32, 1.71, 1.99], [3.41, 8.91, 2.88], [5.58, 0.16, 0.02], [7.27, 6.13, 7.08], [5.91, 1.92, 9.29], [3.77, 4.89, 0.63], [5.63, 4.0, 3.05], [7.33, 5.8, 3.79], [7.68, 8.58, 7.96], [8.57, 8.8, 4.45], [1.56, 5.12, 2.84], [3.28, 4.69, 7.25], [3.82, 0.2, 9.35], [8.4, 1.54, 9.84], [8.99, 4.81, 0.17], [10.12, 8.36, 0.22], [0.63, 1.25, 5.39], [3.99, 2.16, 0.74], [3.68, 6.57, 9.77], [1.85, 6.5, 0.49], [10.62, 10.29, 4.83], [3.04, 10.94, 6.86], [6.28, 10.58, 8.78], [1.38, 3.48, 8.14], [4.32, 7.5, 0.91], [11.0, 1.95, 9.68], [9.7, 7.18, 7.06], [3.68, 2.11, 7.51], [4.35, 0.08, 2.43], [7.68, 4.0, 9.22], [0.6, 8.83, 7.08], [1.29, 2.48, 3.21], [0.98, 4.12, 5.22], [10.31, 4.48, 9.15], [10.22, 2.8, 7.21], [8.57, 6.47, 9.33], [6.33, 7.81, 5.26], [6.08, 8.56, 2.7], [3.17, 1.69, 5.0], [8.1, 3.64, 2.27], [6.02, 3.71, 0.38], [8.52, 3.71, 5.32], [10.79, 6.39, 1.73], [10.32, 4.12, 3.2], [9.16, 1.14, 5.52], [7.67, 2.18, 7.36], [8.47, 7.42, 2.18], [5.4, 0.62, 6.04], [1.95, 11.13, 3.47], [5.73, 8.16, 9.67], [7.98, 9.48, 10.45], [5.38, 5.33, 5.45], [3.44, 8.92, 8.57], [1.4, 10.55, 8.9], [9.93, 2.11, 0.83], [10.58, 11.16, 7.32], [10.98, 7.65, 4.91], [4.86, 7.11, 7.4], [10.08, 11.03, 10.96]], "Si": [[6.55, 3.3, 1.9], [3.92, 1.03, 6.3], [4.41, 7.67, 8.83], [10.58, 0.35, 5.75], [11.02, 3.16, 8.57], [5.69, 5.39, 3.87], [8.33, 7.06, 7.85], [9.6, 9.54, 10.52], [5.94, 6.63, 6.28], [4.42, 3.57, 11.2], [0.9, 5.55, 1.4], [9.77, 1.37, 10.64], [2.94, 10.44, 8.39], [6.92, 9.17, 9.29], [2.95, 10.39, 2.36], [0.12, 9.96, 8.11], [4.65, 7.92, 2.46], [3.43, 6.41, 0.15], [10.17, 8.88, 4.21], [7.4, 2.45, 8.92], [8.88, 4.95, 9.82], [1.8, 1.3, 4.27], [5.38, 0.42, 9.65], [11.19, 7.45, 6.5], [0.74, 3.99, 3.66], [8.86, 2.54, 6.33], [3.15, 3.43, 8.21], [5.05, 0.96, 1.32], [9.93, 7.75, 1.69]], "Sr": [[6.98, 10.19, 5.88], [1.38, 1.54, 0.72]]}}, "density": {"method": "The volume that VASP's r²SCAN+rVV10 gave after the learned potential's quench.", "known_error": "It was 4% from the measured density (root mean square) in 45 oxide glasses and dense films.", "g_per_cm3": 2.54}, "thermal_conductivity": {"method": "Calculated by the harmonic theory of Allen and Feldman, in r²SCAN+rVV10 without spin, by our plane-wave PAW DFT code. That relaxed the cell's atoms again at its volume, to 0.003 eV/Å, and found its force constants by perturbation theory, at 500 eV and Γ. They were interpolated to 4×4×4 wavevectors, with the long-ranged forces of the Born charges. A mode's diffusivity sums its couplings to the others by the heat flux, and we gave that sum's delta function a Gaussian's standard deviation of 1.5 meV, which is four spacings of the lower half of the modes. The modes have Bose–Einstein statistics, and the structure is frozen at every temperature. Anharmonicity, the long free paths of sound waves, any electrons' heat and a film's interfaces are left out.", "known_error": "It usually reads low, and it failed its check on films. For about 55 bulk oxide glasses at room temperature, it gave a median 0.8 of the measured value, and 0.65 to 1.1 for eight in ten. About a quarter of those were measured as diffusivities, which we multiplied by our own heat capacities. For 19 oxide and nitride films the median was 0.8 too, but that range was 0.5 to 1.6, and it predicted the changes between one laboratory's films no better than assuming none. In–Zn and In–Ga–Zn oxides read 0.45 to 0.75, and no oxide of Hf or Zr could be checked. Other temperatures are nearly unchecked, and the cold values can be much lower still, as Si₃N₄'s was at 100 K.", "at_300_k_w_per_m_k": 0.89, "along_x_y_and_z_at_300_k_w_per_m_k": [0.844, 0.903, 0.923], "by_temperature_w_per_m_k": {"100 K": 0.424, "150 K": 0.602, "200 K": 0.728, "250 K": 0.821, "300 K": 0.89, "400 K": 0.986, "500 K": 1.05, "600 K": 1.08}}, "dielectric_response": {"method": "Perturbation theory in r²SCAN+rVV10 by our DFT code, on a shifted 2×2×2 mesh, with the ions' part from the harmonic modes at Γ. One soft mode can dominate that part in a cell.", "known_error": "These weren't themselves checked against measurements. In 356 oxide cells both constants were a median 2% above those of a method in VASP, whose static constant erred by about 25% against measured oxides. That one was 1.6 to 1.8 times too high for five of nine films with much La or Zr, and only 0.4 to 0.6 of the four highest measured constants, those of Nb₂O₅, SrTa₂O₆, LaLuO₃ and a bismuth borate.", "electronic_dielectric_constant": 2.31, "static_dielectric_constant": 5.05, "mean_born_charges_e": {"Al": 2.75, "O": -1.64, "Si": 3.19, "Sr": 2.43}}, "run_times": ["r²SCAN+rVV10 relaxation, perturbation theory with a field and Allen–Feldman sums in our DFT code (101 atoms): 414 s on 16 vCPUs (AMD EPYC)."]}